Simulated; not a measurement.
{"property": "XPS core-level shifts at a defect", "host": "hexagonal La₂O₃", "formula": "La2O3", "space_group": "P-3m1", "defect": "Hf on a site of La next to Hf on a site of La", "symbol": "Hf_La–Hf_La(0)", "charge": 0, "series": ["Core-level shifts of Hf in hexagonal La₂O₃", "Core-level shifts of the host's atoms around a guest on a site of La next to Hf on a site of La in hexagonal La₂O₃"], "method": "Every value is calculated by DFT, and not measured, in the plane-wave PAW program VASP 6.6.1. The cell has 120 sites, on a lattice from r²SCAN in our DFT code, with one mean-value k-point, a cutoff of 410 eV and the PAW files Hf_sv_GW, La and O. The start is the lowest state of this charge in an earlier search of many sites, shapes and spins, in r²SCAN and HSE06. Its relaxation is in the meta-GGA r²SCAN, as a closed shell. That state's bonds, charges and core levels are used to choose at most three atoms, within 5.5 Å of the defect. On that structure, r²SCAN, the screened hybrid HSE06 and the GGA PBEsol give each one's binding energy as the difference of two total energies (ΔSCF), without and with a whole core hole. Its electron leaves the cell, the valence electrons relax, and the atoms and the other core electrons are held. The hole has no spin, and there is no spin–orbit coupling. Such an energy holds a constant of the PAW file, so only its shift is given, from a reference in the same supercell. Our own code aligns each cell with the perfect one by its far atoms' core levels, and takes out the potential of a charged defect's images, as Kumagai and Oba's point charges (Phys. Rev. B 89, 195205) in the crystal's calculated static permittivity. Bader charges are from critic2, with the smooth valence density summed in the whole density's basins, so they can differ from all-electron ones. The warm-ups start from neutral atoms' density, which in a charged cell draws a harmless warning from VASP's mixer (BRMIX).", "definitions": "A positive shift is to a higher binding energy. It's that between two peaks of one sample, with one Fermi level, in the limit of few defects. A defect that moves the Fermi level also moves all the peaks together, which isn't counted. A charged defect's own potential is counted, with no screening by free carriers or by a nearby defect of the other sign. The initial-state part is from the Kohn–Sham core level in the ground state, and the screening part is the rest, which is negative where the electrons screen the hole better than at the reference. The final state is the one that an SCF with a closed shell reached, and there are no satellites, widths or intensities. Few atoms lie beside a dilute defect, so a shift doesn't show that its peak could be seen. A small v is a vacancy.", "lab_check": "This method missed its lab check, whose mark was a mean miss of 25%. On 36 shifts of a host's atom with one or two known bonds changed, r²SCAN's mean miss was 0.63 eV, or 56% of the measured shifts' mean size (59% in HSE06 and 52% in PBEsol). Of the 34 that were measured at 0.3 eV or more, it gave 33 the right sign and 1 almost no shift, but it gave the smaller shift of Si–H in silicon the wrong sign. All are lines of O, C, Si, Ge or As, so no metal's line was checked, and none was measured at a lone defect in a bulk crystal. They are of the same bond at a surface, at an interface or in a film, where its strain, screening and charge differ. Our shift was too large in 13 of the 14 where our defect was charged (mostly O–H), and too small in 15 of the 22 where it was neutral. On 6 shifts between two forms of a guest, mostly in heavily doped or implanted samples, r²SCAN's mean miss was 2.55 eV (89%), with every sign right. Most of that miss is from two shifts in SiO₂ between forms of opposite charge, which it made about 2.5 times too large.", "known_error": "In our tests in r²SCAN, a cell about twice as large moved 35 shifts at 16 charged defects by a mean 0.02 eV (1.5% of their mean size) and at most 0.08, and 12 shifts at 6 neutral ones by a mean 0.04 eV (6%) and at most 0.15, at a deep defect in silicon. A cutoff of 600 eV with harder PAW files for the light elements moved 20 shifts by a mean 0.01 eV (0.7%). Like atoms' core levels in the perfect cells differ by up to 0.04 eV, and mostly by under 0.01, so a shift of under 0.1 eV means little. Searching 61 defects again, with three times the random moves, found a lower state at 7 of their 183 stable charges (4%).", "notes": ["In our tests on a few gas molecules, this PAW file for Hf, with its frozen core, made Hf 4f shifts from the HfO₂ molecule's line about 0.3 eV (19%) larger than all-electron ΔSCF's in PySCF."], "lines": [{"line": "Hf 4f", "atom": "Hf2", "which": "the defect's own Hf", "neighbours_in_r²SCAN": "6 O at 2.10 to 2.16 Å", "Bader_charge_in_r²SCAN_e": 2.58, "against": "the line of Hf_La(+1) in the same crystal", "shift_eV": {"r²SCAN": -0.47, "HSE06": -0.45, "PBEsol": -0.44}, "agreement_between_methods": "The three methods agree on the sign. They span 0.03 eV, or 7% of their mean size.", "parts_in_r²SCAN_eV": {"initial_state": -0.19, "screening": -0.28}, "alignment_and_images_included_in_r²SCAN_eV": -0.14, "reference_sites_in_r²SCAN": [{"neighbours": "6 O at 2.11 to 2.17 Å", "Bader_charge_e": 2.59}]}, {"line": "Hf 4f", "atom": "Hf3", "which": "the defect's own Hf", "neighbours_in_r²SCAN": "5 O at 2.06 to 2.13 Å", "Bader_charge_in_r²SCAN_e": 2.12, "against": "the line of Hf_La(+1) in the same crystal", "shift_eV": {"r²SCAN": -1.13, "HSE06": -1.25, "PBEsol": -0.94}, "agreement_between_methods": "The three methods agree on the sign. They span 0.31 eV, or 28% of their mean size.", "parts_in_r²SCAN_eV": {"initial_state": -0.56, "screening": -0.57}, "alignment_and_images_included_in_r²SCAN_eV": -0.14, "reference_sites_in_r²SCAN": [{"neighbours": "6 O at 2.11 to 2.17 Å", "Bader_charge_e": 2.59}]}, {"line": "O 1s", "atom": "O6", "which": "the O whose bonds the defect changes most, or one of several such, which is on or near a site of its own, 2.1 Å from the nearest part of the defect", "neighbours_in_r²SCAN": "2 Hf at 2.10 to 2.13 Å and 2 La at 2.48 to 2.49 Å", "Bader_charge_in_r²SCAN_e": -1.38, "against": "the line of O on the same kind of site in the perfect crystal", "shift_eV": {"r²SCAN": 0.4, "HSE06": 0.39, "PBEsol": 0.41}, "shift_from_the_mean_line_of_all_its_sites_eV": {"r²SCAN": 0.54, "HSE06": 0.53, "PBEsol": 0.54}, "agreement_between_methods": "The three methods agree on the sign. They span 0.02 eV, or 5% of their mean size.", "parts_in_r²SCAN_eV": {"initial_state": 0.34, "screening": 0.06}, "alignment_and_images_included_in_r²SCAN_eV": -0.11, "reference_sites_in_r²SCAN": [{"share": 0.33, "neighbours": "6 La at 2.73 Å", "Bader_charge_e": -1.44, "shift_from_the_mean_eV": -0.26}, {"is_this_atom's": true, "share": 0.67, "neighbours": "4 La at 2.37 to 2.45 Å", "Bader_charge_e": -1.36, "shift_from_the_mean_eV": 0.13}]}], "structure_in_r²SCAN": {"shape": "One O lies between the sites, with 1 Hf at 2.06 Å, 3 La at 2.44 to 2.73 Å and 4 O at 2.82 to 3.04 Å. One Hf lies on a 7-fold site of La, with 6 O at 2.10 to 2.16 Å. One Hf lies 0.37 Å from a 7-fold site of La, with 5 O at 2.06 to 2.13 Å. A 4-fold site of O is empty, 1.10 Å from the O, 2.66 Å from the Hf and 2.58 Å from the Hf. The empty site of O is of kind 2 of 2, which has 4 La at 2.37 to 2.45 Å in the perfect crystal.", "largest_force_eV_per_Å": 0.03, "nearest_and_most_shifted_atoms": {"columns": "atom, x, y and z (Å from the defect's middle), Bader charge (e), and initial-state shift (eV; Hf 4f, La 3d and O 1s) from its own site in the perfect crystal, or for one of the defect's own atoms from its reference", "rows": ["O1 -0.191 -0.108 -1.274 -1.36 -0.04", "Hf2 -0.685 -0.376 2.336 +2.58 -0.19", "Hf3 1.544 0.872 -0.734 +2.12 -0.56", "O4 3.012 -0.517 -0.356 -1.37 +0.27", "O5 1.077 2.841 -0.371 -1.37 +0.30", "O6 0.887 0.498 1.260 -1.38 +0.34", "O7 -2.250 0.566 1.301 -1.37 +0.22", "O8 2.873 1.630 -2.174 -1.42 +0.37", "O9 -0.652 -2.224 1.310 -1.38 +0.20", "O10 -0.642 1.423 3.488 -1.41 +0.30", "O11 -2.274 -1.274 3.482 -1.42 +0.37", "O12 0.889 -1.269 3.516 -1.42 +0.34", "La13 -0.548 -2.511 -1.089 +2.10 +0.20", "La14 -2.471 0.783 -1.078 +2.10 +0.16", "La15 -0.685 -0.275 -3.950 +2.10 +0.03", "O16 -0.937 2.246 -2.667 -1.40 -0.34", "O17 1.540 -1.949 -2.614 -1.39 -0.35", "La18 1.285 -3.814 -4.054 +2.08 -0.38", "La19 -2.683 3.095 -4.060 +2.08 -0.38"]}, "references": {"Hf_La(+1)": "One O lies between the sites, with 4 La at 2.30 to 2.57 Å and 3 O at 2.85 to 2.87 Å. One Hf lies on a 7-fold site of La, with 6 O at 2.11 to 2.17 Å. A 4-fold site of O is empty, 1.06 Å from the O and 2.64 Å from the Hf. Those two atoms are 3.70 Å apart. The empty site of O is of kind 2 of 2, which has 4 La at 2.37 to 2.45 Å in the perfect crystal."}, "primitive_cell_Å": ["3.9352 0.0000 0.0000", "-1.9676 3.4080 0.0000", "0.0000 0.0000 6.1270"], "supercell_matrix": [[2, 4, 0], [2, -2, 0], [-1, -2, -2]], "nearest_image_Å": 13.6}, "run_times": ["r²SCAN relaxation in VASP, with core levels and a triplet's single point, 2 runs (120 atoms): 3,326 to 4,821 s each on 16 vCPUs (AMD EPYC).", "r²SCAN relaxation of the perfect cell in VASP, with core levels (120 atoms): 1,021 s on 16 vCPUs (AMD EPYC).", "r²SCAN single point in VASP, and its Bader charges in critic2, 3 runs (120 atoms): 481 to 2,433 s each on 16 vCPUs (AMD EPYC).", "r²SCAN single points without a core hole and with each, in VASP, from a semilocal warm-up, 3 runs (120 atoms): 1,799 to 2,776 s each on 16 vCPUs (AMD EPYC, Intel Xeon).", "HSE06 single point without a core hole, in VASP, from a semilocal warm-up, 3 runs (120 atoms): 1,204 to 1,659 s each on 16 vCPUs (AMD EPYC, Intel Xeon).", "HSE06 single point with a core hole, in VASP, from a semilocal warm-up, 6 runs (120 atoms): 1,027 to 3,155 s each on 16 vCPUs (AMD EPYC, Intel Xeon).", "PBEsol single points without a core hole and with each, in VASP, from a semilocal warm-up, 3 runs (120 atoms): 527 to 1,007 s each on 16 vCPUs (AMD EPYC, Intel Xeon).", "PBEsol single point without a core hole, in VASP, from a semilocal warm-up (120 atoms): 292 s on 16 vCPUs (AMD EPYC)."]}